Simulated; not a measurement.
{"formula": "RbKBe2Cl6", "space_group": "C2/c", "property": "Bader charges", "method": {"name": "r²SCAN+rVV10, with Bader's analysis of the density", "program": "our DFT code", "known_error": "In our tests on over 100 crystals, our DFT code's and VASP's mean charges of an element differed by 0.01 e in the median, and by about 0.3 e at most, in perchlorates, where our DFT code's match a calculation with all the electrons."}, "notes": ["A Bader charge is not an oxidation state: in a salt it's usually smaller, and in an alloy it also counts how the atoms share the space.", "Our own script averages the atoms' charges, and gives any maximum of the density on a bond between two like atoms of a non-metal or metalloid to those atoms.", "The remaining notes are on the crystal's structure and ground state.", "The gap of a halide in r²SCAN+rVV10 is typically 25 to 35% too narrow, by our tests."], "values": {"mean_charges_e": {"Rb": 0.88, "K": 0.88, "Be": 1.72, "Cl": -0.87}, "mean_basin_volumes_Å3": {"Rb": 27.8, "K": 21.3, "Be": 2.1, "Cl": 36.4}}, "structure": {"cell": {"a": 12.799, "b": 11.465, "c": 8.276, "beta": 110.77}, "sites": [["Rb", "4e", 0, 0.1404, 0.25], ["K", "4e", 0, 0.6052, 0.25], ["Be", "8f", 0.2379, 0.1088, 0.6769], ["Cl", "8f", 0.1121, 0.3888, 0.1554], ["Cl", "8f", 0.1555, 0.2526, 0.6218], ["Cl", "8f", 0.1741, 0.031, 0.0528]], "relaxed_in": "r²SCAN+rVV10", "starting_structure": "a calculated one from the Alexandria database"}, "ground_state": {"method": "r²SCAN+rVV10", "program": "our DFT code", "energy_above_hull_meV_per_atom": 63, "magnetic_order": "none"}, "notes_on_the_results": {"notes": ["The basins leave out 4% of the cell, where the density is under 0.001 electrons per bohr³."]}, "run_times": {"this_property": ["Our DFT code, r²SCAN+rVV10 single point with Bader charges (20 atoms, 75 k-points): 16 s on 16 vCPUs (Intel Xeon)."]}}